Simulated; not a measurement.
{"formula": "NiPt5", "space_group": "Cmmm", "property": "relaxed structure and formation energy", "method": {"name": "r²SCAN", "program": "our DFT code", "known_error": "On magnetic metals in our tests, it missed measured formation enthalpies by 0.08 eV per atom and volumes by 2% on average. Its competing phases and elements may have used any of our builds. Put on one zero, their energies agreed within 0.13 meV per atom in nine of ten, but about one magnetic run in fifty ended in another state."}, "notes": ["A learned potential took the relaxation's first steps, and DFT finished it. No distortion of lower symmetry was looked for, except any that an order of spins or orbitals brings, so the crystal may be unstable against one.", "The values with spin–orbit coupling rest on a further run, with no atom moved and the spins started along c. All the others leave it out. In our tests on six compounds, our DFT code and VASP differed by 0.01 eV per atom on average in the coupling's effect on the formation energy.", "The hull is built from a list of measured and predicted phases of these elements, in the same method. Most of those were relaxed by a learned potential and then loosely by DFT, which in a few left the potential's cell as it was.", "In our tests the cohesive energies of 22 transition metals missed by 0.4 eV per atom on average, and a compound carries its elements' errors in proportion.", "The states at the Fermi level are averaged over about 0.1 eV.", "A label such as Pt1 counts that element's sites, in the structure's order.", "The formation energy is relative to ferromagnetic fcc Ni and fcc Pt.", "Our list of phases has no other structure of this formula, so none was compared.", "r²SCAN can give a metal moments that are too large, or that the real one lacks, and can choose the wrong order."], "caution": "Some of these results are doubtful; see the notes after them.", "values": {"formation_energy_eV_per_atom": -0.073, "energy_above_hull_meV_per_atom": 0, "cohesive_energy_eV_per_atom": 5.58, "band_gap_eV": 0.0, "states_at_fermi_level_per_eV_per_atom": 1.03, "unenhanced_sommerfeld_coefficient_mJ_per_K2_per_mol_of_atoms": 2.43, "density_g_per_cm3": 19.46, "volume_Å3_per_atom": 14.71, "magnetic_order": "ferromagnetic", "kind_of_order_is_decided_in_this_method": false, "net_moment_μB_per_formula_unit": 2.16, "formation_energy_with_spin_orbit_eV_per_atom": -0.055, "band_gap_with_spin_orbit_eV": 0.0, "states_at_fermi_level_with_spin_orbit_per_eV_per_atom": 1.34, "dimensions_of_bonding": 3, "is_polar": false, "nearest_neighbours_Å": {"Ni–Pt": 2.69, "Pt–Pt": 2.7}, "neighbours": {"Ni": "12 Pt (4 at 2.69, 4 at 2.74 and 4 at 2.75 Å) [cuboctahedron]", "Pt1": "8 Pt (4 at 2.70 and 4 at 2.73 Å) and 4 Ni at 2.75 Å [cuboctahedron]", "Pt2": "2 Ni at 2.69 Å and 10 Pt at 2.70 to 2.86 Å [cuboctahedron]", "Pt3": "10 Pt at 2.73 to 2.83 Å and 2 Ni at 2.74 Å [cuboctahedron]"}, "shortest_distances_of_other_pairs_Å": {"Ni–Ni": 3.87}, "lowest_mixture_of_other_formulas": [{"formula": "Ni2Pt7", "space_group": "P-31m", "share_of_atoms": 0.75, "formation_energy_eV_per_atom": -0.093, "structure_is_from": "Alexandria"}, {"formula": "Pt", "share_of_atoms": 0.25}], "energy_above_that_mixture_meV_per_atom": -3}, "structure": {"cell": {"a": 3.875, "b": 11.663, "c": 3.906}, "sites": [["Ni", "2a", 0, 0, 0], ["Pt", "2c", 0.5, 0, 0.5], ["Pt", "4i", 0, 0.3403, 0], ["Pt", "4j", 0, 0.1653, 0.5]], "relaxed_in": "r²SCAN", "before_relaxation": {"source": "a calculated one from the Alexandria database", "space_group": "Cmmm", "cell": {"a": 3.91, "b": 11.77, "c": 3.918}, "sites": [["Ni", "2a", 0, 0, 0], ["Pt", "2c", 0.5, 0, 0.5], ["Pt", "4i", 0, 0.3388, 0], ["Pt", "4j", 0, 0.1644, 0.5]]}}, "notes_on_the_results": {"notes": ["Opposed spins lay about as low or lower in the rougher runs, and that order may not have been relaxed in the structure by which parallel spins then gained, so the kind of order isn't decided.", "The relaxed crystal is itself among the listed phases, one from Alexandria.", "A distortion to a lower symmetry strains the crystal by up to 0.3% and shifts atoms by up to 0.02 Å, which is averaged out in the structure that is given.", "Spin–orbit coupling's change in the states at the Fermi level is so large that it may come from a sharp peak in the density of states, and is then unreliable."]}, "run_times": {"relaxation_and_ground_state": ["The learned potential PET-OMat, first guess at the structure, which DFT may not use (6 atoms): 9 s on 4 vCPUs (Intel Xeon).", "Our DFT code, r²SCAN single point, 7 runs (spin-polarised): from 20 s (6 atoms, 120 k-points) to 1.8 min (6 atoms, 972 k-points) on 4 vCPUs (AMD EPYC), summing to 5.6 min.", "Our DFT code, r²SCAN relaxation (6 atoms, 400 k-points, spin-polarised, 6 steps): 54 s on 16 vCPUs (AMD EPYC).", "Our DFT code, r²SCAN single point, 2 runs (light settings): 8 s (6 atoms, 480 k-points) and 48 s (12 atoms, 240 k-points, spin-polarised) on 4 vCPUs (AMD EPYC).", "Our DFT code, r²SCAN single point, 8 runs (spin-polarised): from 12 s (12 atoms, 300 k-points, light settings) to 43 s (24 atoms, 120 k-points, light settings) on 16 vCPUs (AMD EPYC), summing to 3.0 min.", "Our DFT code, r²SCAN relaxation, 3 runs (12 atoms, spin-polarised): from 20 s (200 k-points, 5 steps) to 2.2 min (486 k-points, 4 steps) on 16 vCPUs, summing to 3.3 min.", "Our DFT code, r²SCAN single point with band energies (6 atoms, 972 k-points, bands at 671 k-points, spin-polarised): 24 s on 16 vCPUs (AMD EPYC).", "Our DFT code, r²SCAN single point with density of states (6 atoms, 216 k-points, 1,728-point k-mesh for the density of states, spin-polarised): 14 s on 16 vCPUs (AMD EPYC).", "Our DFT code, r²SCAN+SOC single point with density of states (6 atoms, 216 k-points, 1,728-point k-mesh for the density of states): 88 s on 16 vCPUs (AMD EPYC).", "Together these used 2.9 vCPU-hours."]}}